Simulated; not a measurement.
{"formula": "Bi2S3", "space_group": "Pnma", "property": "the optical frequencies, with the atoms that move in each", "method": {"name": "lattice dynamics at Γ, starting from the crystal as relaxed in r²SCAN", "program": "our DFT code", "run_in": "r²SCAN", "as_run": ["Our DFT code calculated the vibrations at Γ by perturbation theory in r²SCAN, for the relaxed crystal."], "in_general": "The harmonic frequencies at the zone centre of the primitive cell are calculated in the ground state's own method and magnetic order, for a metal or an insulator. They leave out the longitudinal shift, anharmonicity and the rest of the zone, so they can't show that a crystal is stable. Against 15 or more crystals' measurements, r²SCAN's and HSE06's highest frequency was typically 2 or 3% off, more if soft. Our DFT code gives the force constants, or VASP the forces on displaced atoms, from which our own scripts take them. The scripts impose the crystal's symmetry and the acoustic sum rule, and find the modes."}, "notes": ["Our DFT code calculated the vibrations at Γ by perturbation theory in r²SCAN, for the relaxed crystal."], "caution": "Some of these results are doubtful; see the notes after them.", "values": {"lowest_optical_vibration_at_Γ_in_cm⁻¹": 13, "highest_vibration_at_Γ_without_the_longitudinal_shift_in_cm⁻¹": 305}, "structure": {"cell": {"a": 11.654, "b": 4.001, "c": 11.179}, "sites": [["Bi", "4c", 0.0194, 0.25, 0.1735], ["Bi", "4c", 0.3444, 0.25, 0.967], ["S", "4c", 0.0476, 0.25, 0.6282], ["S", "4c", 0.2102, 0.25, 0.309], ["S", "4c", 0.3786, 0.25, 0.5564]], "relaxed_in": "r²SCAN", "starting_structure": "a measured one from the Crystallography Open Database"}, "notes_on_the_results": {"notes": ["Optical vibrations at Γ in cm⁻¹, each with the element that has the largest share of its kinetic energy: 13 (85% Bi), 28 (92% Bi), 31 (97% Bi), 33 (93% Bi), 34 (97% Bi), 40 (85% Bi), 40 (95% Bi), 43 (95% Bi), 45 (95% Bi), 49 (95% Bi), 49 (96% Bi), 49 (87% Bi), 56 (87% Bi), 59 (92% Bi), 72 (75% Bi), 75 (72% Bi), 76 (91% Bi), 77 (87% Bi), 86 (91% Bi), 97 (94% Bi), 100 (82% S), 102 (91% Bi), 111 (86% S), 114 (68% S), 126 (82% S), 169 (99% S), 170 (98% S), 171 (98% S), 177 (99% S), 183 (95% S), 186 (96% S), 188 (89% S), 191 (84% S), 199 (96% S), 203 (96% S), 203 (96% S), 208 (96% S), 214 (98% S), 214 (98% S), 225 (90% S), 225 (98% S), 226 (90% S), 227 (98% S), 231 (94% S), 240 (94% S), 243 (98% S), 243 (93% S), 246 (90% S), 261 (93% S), 270 (97% S), 275 (95% S), 275 (92% S), 280 (93% S), 281 (90% S), 286 (93% S), 291 (91% S), 305 (90% S). In a polar crystal these are the transverse frequencies.", "The lowest frequency is too near zero to tell whether the crystal would distort, since for such a vibration a real one under 20 cm⁻¹ can't be told from an imaginary one.", "Each element's frequency in cm⁻¹, if one of its atoms moved in every primitive cell, all in step, with the other atoms held, as a root mean square over sites and directions: Bi 87 and S 215. The root mean square of all the frequencies at Γ, with the three acoustic ones as zero, is 175 cm⁻¹."], "on_the_method": {"caveats": ["The lowest frequency is too near zero to tell whether the crystal would distort, since for such a vibration a real one under 20 cm⁻¹ can't be told from an imaginary one."]}}, "run_times": {"this_calculation": ["Our DFT code, r²SCAN DFPT Γ-point phonons with their ground state (20 atoms, 32 k-points): 9.3 min on 16 vCPUs (Intel Xeon)."]}}